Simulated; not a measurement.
{"formula": "Sr6P3N", "space_group": "R-3", "property": "Seebeck coefficient against doping and temperature", "of": {"carriers": "electrons"}, "method": {"name": "Boltzmann equation at a constant relaxation time, on r²SCAN's bands with spin–orbit coupling and without rVV10", "program": "The DFT code and BoltzTraP2 26.3.1", "known_error": "In our only tests with gaps over 1 eV in r²SCAN, on three oxides and TiCoSb, whose gaps reach 2.2 eV, it fell short of all 14 measured coefficients, typically by a third. Our checks add no k-points between the lines that a note describes, so a value can occasionally be off by several times what they show, above all where many bands cross near an edge, as in a supercell."}, "notes": ["Each mass is that of one parabolic band with as many electrons and the same conductivity or Seebeck coefficient. Those are of the electrons alone, and count the undoped crystal's own among them.", "The values without an axis are for grains of all orientations side by side.", "While one sign of carrier conducts, the coefficient depends on how the relaxation time changes with energy, and not on its length. The second set of values has scattering in proportion to the density of states, which in doped crystals missed measurements by more, nearly always falling short, and sometimes had the wrong sign.", "The highest power factor is sought among the dopings of 10¹⁷ to 10²¹ per cm³ that give the coefficient the carriers' own sign, and leave the Fermi level within 0.5 eV of the gap.", "Doping only moves the Fermi level in the static crystal's bands, which is crude at 10²¹ per cm³. Phonon drag and polarons are left out, and whether the crystal can be so doped or so heated isn't calculated.", "The remaining notes are on the crystal's structure and ground state.", "The gap in r²SCAN+rVV10 is typically 20 to 30% too narrow, by our tests."], "caution": "Some of these results are doubtful; see the notes after them.", "structure": {"cell": {"a": 12.554, "c": 13.721}, "sites": [["Sr", "18f", 0.0308, 0.1982, 0.4008], ["Sr", "18f", 0.0307, 0.186, 0.8943], ["P", "18f", 0.0477, 0.2708, 0.1898], ["N", "3a", 0, 0, 0], ["N", "3b", 0, 0, 0.5]], "relaxed_in": "r²SCAN+rVV10", "starting_structure": "a calculated one from the Open Quantum Materials Database"}, "values": {"net_doping_per_cm3": [1e+18, 1e+19, 1e+20, 1e+21], "seebeck_coefficient_microvolt_per_K": {"300 K": [-326, -146, -41, null], "600 K": [-418, -227, -79, null], "900 K": [-472, -279, -113, null]}, "seebeck_coefficient_with_scattering_by_density_of_states_microvolt_per_K": {"300 K": [-278, -106, -17, null], "600 K": [-364, -175, -37, null], "900 K": [-414, -222, -59, null]}, "seebeck_coefficient_by_axis_microvolt_per_K": {"a": {"300 K": [-325, -145, -40, null], "600 K": [-416, -225, -77, null], "900 K": [-470, -277, -110, null]}, "c": {"300 K": [-328, -148, -43, null], "600 K": [-421, -230, -83, null], "900 K": [-477, -284, -118, null]}}, "conductivity_over_relaxation_time_1e18_per_ohm_m_s": {"300 K": [0.099, 0.96, 8.0, null], "600 K": [0.092, 0.91, 7.7, null], "900 K": [0.086, 0.83, 7.1, null]}, "conductivity_over_relaxation_time_by_axis_1e18_per_ohm_m_s": {"a": {"300 K": [0.099, 0.96, 7.7, null], "600 K": [0.091, 0.89, 7.4, null], "900 K": [0.084, 0.81, 6.8, null]}, "c": {"300 K": [0.1, 0.98, 8.5, null], "600 K": [0.095, 0.94, 8.3, null], "900 K": [0.09, 0.88, 7.7, null]}}, "undoped_seebeck_coefficient_microvolt_per_K": {"600 K": -934, "900 K": -638}, "undoped_seebeck_coefficient_with_scattering_by_density_of_states_microvolt_per_K": {"600 K": -934, "900 K": -608}, "undoped_seebeck_coefficient_by_axis_microvolt_per_K": {"a": {"600 K": -919, "900 K": -629}, "c": {"600 K": -962, "900 K": -654}}, "undoped_conductivity_over_relaxation_time_1e18_per_ohm_m_s": {"600 K": 0.00013, "900 K": 0.0091}, "undoped_conductivity_over_relaxation_time_by_axis_1e18_per_ohm_m_s": {"a": {"600 K": 0.00012, "900 K": 0.0089}, "c": {"600 K": 0.00013, "900 K": 0.0094}}, "undoped_carriers_of_each_sign_per_cm3": {"600 K": 1300000000000000.0, "900 K": 1e+17}, "fermi_level_above_the_conduction_band_bottom_eV": {"300 K": [-0.03, 0.05, 0.25, null], "600 K": [-0.12, 0.01, 0.24, null], "900 K": [-0.23, -0.05, 0.22, null]}, "conductivity_mass_in_electron_masses": {"300 K": [0.28, 0.29, 0.35, null], "600 K": [0.3, 0.31, 0.37, null], "900 K": [0.33, 0.34, 0.4, null]}, "seebeck_mass_in_electron_masses": {"300 K": [0.27, 0.27, 0.29, null], "600 K": [0.28, 0.28, 0.3, null], "900 K": [0.29, 0.29, 0.3, null]}, "highest_power_factor_over_relaxation_time_1e10_W_per_m_K2_s": {"300 K": 2.1, "600 K": 5.6, "900 K": 9.5}, "doping_at_that_power_factor_per_cm3": {"300 K": 1e+19, "600 K": 3e+19, "900 K": 6e+19}, "seebeck_coefficient_at_that_power_factor_microvolt_per_K": {"300 K": -136, "600 K": -140, "900 K": -146}, "gap_of_these_bands_eV": 1.18}, "ground_state": {"method": "r²SCAN+rVV10", "program": "dft", "energy_above_hull_meV_per_atom": 55, "magnetic_order": "none"}, "notes_on_the_results": {"notes": ["The bands have a gap of 1.18 eV, against a gap of 1.18 eV without spin–orbit coupling.", "Within 0.3 eV of their bottom, the conduction bands have minima at Γ (one valley).", "The sums count the calculated bands' states within 1.2 eV of the band edges, with BoltzTraP2's limit on the Fermi function's argument (fd._FD_XMAX) set to 60. For the second set, our script finds the mean squared velocity at each energy in bins of 0.005 meV, on up to eight randomly shifted k-meshes.", "BoltzTraP2 interpolated the bands from 1,169 k-points that symmetry leaves distinct, and misses further points near the edges by about 1 meV. The crystal's lattice planes lie up to 8.5 Å apart, so each k-point near a band edge was put on a line of 16 across the zone, at right angles to those planes. As a check, the sums were repeated with lines of half as many, with other random shifts. That changes the given tables of Seebeck coefficients and conductivities by 1% or less, with a coefficient's size taken as at least 86 μV/K and at most 500.", "The undoped values hang on the gap, and the coefficient above all on the assumption that electrons and holes have the same relaxation time. At 600 K they hold only for a perfect crystal, since a real one's defects can outnumber so few carriers. At 300 K so few carriers cross the gap that they aren't given.", "A null Seebeck coefficient at one doping is where the Fermi level would lie over 0.5 eV beyond the gap, which wasn't calculated."]}, "run_times": {"this_property": ["r²SCAN single point (20 atoms, 3×3×3 k-mesh): 17 s on 4 vCPUs (AMD EPYC).", "r²SCAN single point (20 atoms, 81 k-points): 8 s on 16 vCPUs (AMD EPYC).", "r²SCAN single point with band energies, 2 runs (20 atoms, 3×3×3 k-mesh): 13 s (bands at 40 k-points) and 14 s (bands at 31 k-points) on 16 vCPUs (AMD EPYC).", "r²SCAN+SOC single point with band energies, 3 runs (20 atoms, 3×3×3 k-mesh): from 15 s (bands at 15 k-points) to 2.0 min (bands at 69 k-points) on 16 vCPUs, summing to 2.7 min.", "r²SCAN+SOC single point with band energies, 5 runs (20 atoms, 3×3×3 k-mesh, bands at 220 k-points): 3.7 to 5.1 min each on 16 vCPUs (Intel Xeon), summing to 21 min.", "BoltzTraP2, band interpolation and Boltzmann transport, 2 runs (20 atoms, 23 bands): 17 s (573 irreducible k-points) and 25 s (1,169 irreducible k-points) on 4 vCPUs (AMD EPYC).", "BoltzTraP2, band interpolation and search for valleys (20 atoms, 23 bands, 75 irreducible k-points): 2 s on 4 vCPUs (Intel Xeon).", "Together these used 6.6 vCPU-hours."]}}